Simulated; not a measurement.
{"formula": "LaCuSbO", "space_group": "P4/nmm", "property": "relaxed structure and formation energy", "method": {"name": "r²SCAN", "program": "dft", "known_error": "On compounds other than oxides and halides in our tests, it missed measured formation enthalpies by 0.06 eV per atom and volumes by 1.6% on average. Its competing phases and elements may have used any of our builds. Put on one zero, their energies agreed within 0.13 meV per atom in nine of ten, but about one magnetic run in fifty ended in another state."}, "notes": ["A learned potential took the relaxation's first steps, and DFT finished it. No distortion of lower symmetry was looked for, except any that an order of spins or orbitals brings, so the crystal may be unstable against one.", "The values with spin–orbit coupling rest on a further run, with no atom moved. All the others leave it out.", "The hull is built from a list of measured and predicted phases of these elements, in the same method. Most of those were relaxed by a learned potential and then loosely by DFT, which in a few left the potential's cell as it was.", "In our tests the cohesive energies of 22 transition metals missed by 0.4 eV per atom on average, and a compound carries its elements' errors in proportion.", "The states at the Fermi level are averaged over about 0.1 eV.", "The formation energy is relative to double hcp La, fcc Cu, rhombohedral Sb and O₂ molecules.", "Our list of phases has no other structure of this formula, so none was compared."], "values": {"formation_energy_eV_per_atom": -1.839, "energy_above_hull_meV_per_atom": 17, "cohesive_energy_eV_per_atom": 5.14, "band_gap_eV": 0.0, "states_at_fermi_level_per_eV_per_atom": 0.34, "unenhanced_sommerfeld_coefficient_mJ_per_K2_per_mol_of_atoms": 0.8, "density_g_per_cm3": 6.87, "volume_Å3_per_atom": 20.55, "magnetic_order": "none", "formation_energy_with_spin_orbit_eV_per_atom": -1.842, "band_gap_with_spin_orbit_eV": 0.0, "states_at_fermi_level_with_spin_orbit_per_eV_per_atom": 0.33, "dimensions_of_bonding": 3, "is_polar": false, "nearest_neighbours_Å": {"La–O": 2.38, "Cu–Sb": 2.61}, "neighbours": {"La": "4 O at 2.38 Å, 4 Sb at 3.56 Å and 4 La at 3.78 Å", "Cu": "4 Sb at 2.61 Å and 4 Cu at 2.89 Å", "Sb": "4 Cu at 2.61 Å and 4 La at 3.56 Å", "O": "4 La at 2.38 Å [OLa₄ tetrahedron, angles 105 to 118°]"}, "lowest_mixture_of_other_formulas": [{"formula": "La2SbO2", "space_group": "Cmce", "share_of_atoms": 0.625, "formation_energy_eV_per_atom": -2.971, "structure_is_from": "our own calculations"}, {"formula": "Cu", "share_of_atoms": 0.25}, {"formula": "Sb", "share_of_atoms": 0.125}], "energy_above_that_mixture_meV_per_atom": 17}, "structure": {"origin_choice": 2, "cell": {"a": 4.084, "c": 9.853}, "sites": [["La", "2c", 0.25, 0.25, 0.3765], ["Cu", "2a", 0.75, 0.25, 0], ["Sb", "2c", 0.25, 0.25, 0.835], ["O", "2b", 0.75, 0.25, 0.5]], "relaxed_in": "r²SCAN", "before_relaxation": {"source": "a calculated one, made by putting other elements into a structure from the Materials Project or the Crystallography Open Database and relaxing it with the learned potential PET-OMat", "space_group": "P4/nmm", "origin_choice": 2, "cell": {"a": 4.141, "c": 9.584}, "sites": [["La", "2c", 0.25, 0.25, 0.3755], ["Cu", "2a", 0.75, 0.25, 0], ["Sb", "2c", 0.25, 0.25, 0.8318], ["O", "2b", 0.75, 0.25, 0.5]]}}, "notes_on_the_results": {"notes": ["Through its 4 O, La shares edges with 4 La, and corners with 4 La (La–O–La 118°). That count leaves out Cu and Sb.", "No lower state came from starting with parallel or opposed spins."]}, "run_times": {"relaxation_and_ground_state": ["The learned potential PET-MAD, first guess at the structure, which DFT may not use (8 atoms): 16 s on 4 vCPUs (AMD EPYC).", "r²SCAN single point, 10 runs: from 8 s (8 atoms, 200 k-points, light settings) to 19 s (8 atoms, 196 k-points, spin-polarised, light settings) on 4 vCPUs (AMD EPYC), summing to 2.2 min.", "r²SCAN single point, 2 runs (16 atoms, spin-polarised, light settings): 9 s (100 k-points) and 12 s (108 k-points) on 16 vCPUs (AMD EPYC).", "r²SCAN relaxation (8 atoms, 256 k-points, 7 steps): 22 s on 4 vCPUs (AMD EPYC).", "r²SCAN relaxation (8 atoms, 576 k-points, 5 steps): 13 s on 16 vCPUs (AMD EPYC).", "r²SCAN single point with band energies (8 atoms, 256 k-points, bands at 148 k-points): 17 s on 4 vCPUs (AMD EPYC).", "r²SCAN single point with density of states (8 atoms, 147 k-points, 1,176-point k-mesh for the density of states): 15 s on 4 vCPUs (AMD EPYC).", "r²SCAN+SOC single point with density of states (8 atoms, 147 k-points, 1,176-point k-mesh for the density of states): 17 s on 16 vCPUs (AMD EPYC).", "Together these used 27 vCPU-minutes."]}}